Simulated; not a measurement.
{"formula": "Cr3(PO4)2", "space_group": "P2_1/c", "property": "band gap", "method": {"name": "HSE06, without phonons or spin–orbit coupling", "program": "dft", "known_error": "In our tests on 44 magnetic insulators of 3d metals, HSE06 missed the measured gap, mostly an edge of absorption, by 0.7 eV on average, and was usually too wide."}, "notes": ["Whether the gap is direct is judged in the zone of the magnetic cell, which is twice as large as the crystal's primitive cell and folds its bands.", "Excitations within a partly filled d shell can absorb light far below this gap.", "The remaining notes are on the crystal's structure and ground state.", "r²SCAN+U can choose the wrong magnetic order, or give one to a crystal that really has none."], "caution": "The crystal's structure or ground state is in some doubt; see the notes after the results.", "structure": {"cell": {"a": 4.97, "b": 9.514, "c": 8.099, "beta": 126.84}, "sites": [["Cr", "2a", 0, 0, 0], ["Cr", "4e", 0.2042, 0.1217, 0.6505], ["P", "4e", 0.3421, 0.6814, 0.3496], ["O", "4e", 0.0971, 0.5842, 0.1629], ["O", "4e", 0.2171, 0.6696, 0.817], ["O", "4e", 0.3124, 0.1768, 0.1141], ["O", "4e", 0.3835, 0.6154, 0.5397]], "relaxed_in": "r²SCAN+U (U = 1 eV on Cr)", "starting_structure": "a calculated one from the Materials Project"}, "values": {"band_gap_eV": 3.94, "gap_type": "indirect", "least_direct_gap_eV": 4.02, "sizes_of_the_largest_moments_within_atomic_spheres_μB": {"Cr": 3.17}}, "ground_state": {"method": "r²SCAN+U", "program": "dft", "energy_above_hull_meV_per_atom": 41, "band_gap_eV": 2.1, "magnetic_order": "antiferromagnetic"}, "notes_on_the_results": {"notes": ["The remaining notes are on the crystal's structure and ground state.", "The crystal's relaxation moved far from the starting structure."]}, "run_times": {"this_property": ["HSE06 single point with band energies (52 atoms, 16 k-points, bands at 1 k-point, spin-polarised): 1.9 min on 32 vCPUs (AMD EPYC)."]}}